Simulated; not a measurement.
{"formula": "NbMnRuZn", "space_group": "F-43m", "property": "plasma frequency and Fermi velocity", "method": {"name": "r²SCAN", "program": "The DFT code and BoltzTraP2 26.3.1", "known_error": "In our tests on 28 metals, its plasma frequencies missed the measured ones by 13% in the median and were mostly too high, most of all in the magnets Fe and FeSn, at 1.7 and 2.6 times the measured."}, "notes": ["BoltzTraP2 interpolated the bands from 208 irreducible k-points. The sums over the Fermi surface are at 300 K, without spin–orbit coupling, averaged over magnetic domains. The plasma frequency is Drude's, unscreened. All electrons are taken to have one mean free path λ, which isn't calculated. Correlations that make electrons heavier are left out.", "These are the figures of the magnetic order that is given, and can change much with that order.", "The remaining notes are on the crystal's structure and ground state.", "r²SCAN can give a metal moments that are too large, or that the real one lacks, and can choose the wrong order."], "caution": "The crystal's structure or ground state is in some doubt; see the notes after the results.", "values": {"plasma_frequency_eV": 2.64, "rms_fermi_velocity_1e5_m_per_s": 2.57, "resistivity_times_mean_free_path_1e-16_ohm_m2": 18.9}, "structure": {"cell": {"a": 6.158}, "sites": [["Nb", "4a", 0, 0, 0], ["Mn", "4c", 0.25, 0.25, 0.25], ["Ru", "4d", 0.75, 0.75, 0.75], ["Zn", "4b", 0.5, 0.5, 0.5]], "relaxed_in": "r²SCAN", "starting_structure": "a calculated one from the Open Quantum Materials Database"}, "ground_state": {"method": "r²SCAN", "program": "dft", "energy_above_hull_meV_per_atom": 51, "magnetic_order": "antiferromagnetic"}, "notes_on_the_results": {"notes": ["On their own k-mesh, these sums have 0.59 states per eV and atom at the Fermi level.", "The remaining notes are on the crystal's structure and ground state.", "In its magnetic order, a distortion strains the crystal by up to 0.5% and shifts atoms by up to 0.02 Å, which is averaged out in the structure that is given."]}, "run_times": {"this_property": ["r²SCAN single point with band energies, 3 runs (8 atoms, 864 k-points, spin-polarised): from 17 s (bands at 208 k-points) to 23 s (bands at 320 k-points) on 16 vCPUs, summing to 62 s.", "BoltzTraP2, band interpolation and Boltzmann transport, 2 runs (8 atoms, 10 bands): 5 s (88 irreducible k-points) and 5 s (208 irreducible k-points) on 4 vCPUs (AMD EPYC).", "Together these used 17 vCPU-minutes."]}}